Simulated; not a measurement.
{"formula": "RbCdInF6", "space_group": "Imma", "property": "orbital make-up of the electronic states", "method": {"name": "r²SCAN, with Löwdin's projections of the states", "program": "our DFT code", "known_error": "In our tests on 61 crystals, our DFT code and VASP agreed within 0.05 eV on a centre and 1 point on a share nine times in ten, but another choice of orbitals often changes a share by 10 to 60% of itself, and typically moves a centre by 0.1 eV, or by 0.3 for an early metal's d and 0.7 for a metal's p."}, "notes": ["Our DFT code projects the states on free atoms' orbitals, made orthogonal by Löwdin's method, and our own script averages over energy, so counts and shares are approximate.", "A shell's centre is the mean energy of the middle 80% of its filled states, over all its element's atoms, and its marks are the means around their 10% and 90% points. Its count includes its share of the bonds, so a formally empty shell has one too.", "What a shell has below the lowest energy that is counted, as in the 2s bands of N, O and F, is left out, so its count can be short.", "In our tests against measurement (in arXiv:1505.05245 and arXiv:2007.11150), r²SCAN put the d states of Zn and Cd 1.6 to 3.2 eV too high.", "Energies are from the valence-band top, and states are counted down to −12 eV, or −17 for Rb 4p, Cd 4d and In 5s. A shell may have gaps between its marks, so its centre is a mean and needn't be a level. Weight in a distant band can pull a mark far out, and the centre too.", "The shares of the highest filled and the lowest empty state are means over any states that are degenerate with them. Those within 0.3 eV can differ, since a flatter band nearby can outweigh that state.", "These states are calculated without spin–orbit coupling, which would split In 5p and Rb 4p.", "The remaining notes are on the crystal's structure and ground state.", "The gap of a halide in r²SCAN is typically 25 to 35% too narrow, by our tests."], "caution": "Some of these results are doubtful; see the notes after them.", "values": {"filled_shells": {"Rb 4p": {"electrons_per_atom": 6.0, "centre_eV": -8.42, "lower_mark_eV": -8.5, "upper_mark_eV": -8.4}, "Cd 4d": {"electrons_per_atom": 9.9, "centre_eV": -4.88, "lower_mark_eV": -5.6, "upper_mark_eV": -2.2}, "In 5s": {"electrons_per_atom": 0.4, "centre_eV": -5.03, "lower_mark_eV": -5.9, "upper_mark_eV": -3.2}, "In 5p": {"electrons_per_atom": 0.5, "centre_eV": -3.26, "lower_mark_eV": -5.0, "upper_mark_eV": -1.9}, "F 2p": {"electrons_per_atom": 5.7, "centre_eV": -2.14, "lower_mark_eV": -4.3, "upper_mark_eV": -1.0}}, "shares_within_0.3_eV_of_the_valence_band_top_percent": {"F 2p": 75, "Cd 4d": 22, "the rest": 2}, "shares_within_0.3_eV_of_the_conduction_band_bottom_percent": {"In 5s": 24, "F 2p": 8, "In 5p": 1, "the rest": 68}, "shares_of_the_highest_filled_state_percent": {"F 2p": 76, "Cd 4d": 22, "the rest": 2}, "shares_of_the_lowest_empty_state_percent": {"In 5s": 23, "F 2p": 6, "the rest": 71}}, "structure": {"cell": {"a": 7.651, "b": 7.99, "c": 11.294}, "sites": [["Rb", "4e", 0, 0.25, 0.5858], ["Cd", "4c", 0.25, 0.25, 0.25], ["In", "4a", 0, 0, 0], ["F", "4e", 0, 0.25, 0.3398], ["F", "4e", 0, 0.25, 0.9449], ["F", "16j", 0.1965, 0.0418, 0.1212]], "relaxed_in": "r²SCAN", "starting_structure": "a calculated one from the Alexandria database"}, "ground_state": {"method": "r²SCAN", "program": "our DFT code", "energy_above_hull_meV_per_atom": 56, "magnetic_order": "none"}, "notes_on_the_results": {"notes": ["The highest energy at which Rb 4p holds most of the states is −8.33 eV, and the next band begins 2.25 eV above that.", "The rest of the states lies in shells that aren't named, such as most elements' outer s, or in no orbital, as between the atoms. At the conduction-band bottom it is so large that the named shells are a poor description. Most metals' empty p shells aren't projected on, so their neighbours' counts and shares take in part of that weight."]}, "run_times": {"this_property": ["Our DFT code, r²SCAN single point with density of states (18 atoms, 5×5×5 k-mesh, 10×10×10 k-mesh for the density of states): 41 s on 16 vCPUs (Intel Xeon)."]}}